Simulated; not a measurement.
{"formula": "La2Pt4Ga3Sn", "space_group": "P-4m2", "property": "plasma frequency and Fermi velocity", "method": {"name": "r²SCAN", "program": "The DFT code and BoltzTraP2 26.3.1", "known_error": "In our tests on 28 metals, its plasma frequencies missed the measured ones by 13% in the median and were mostly too high, most of all in the magnets Fe and FeSn, at 1.7 and 2.6 times the measured."}, "notes": ["BoltzTraP2 interpolated the bands from 252 irreducible k-points. The sums over the Fermi surface are at 300 K, without spin–orbit coupling. The plasma frequency is Drude's, unscreened. All electrons are taken to have one mean free path λ, which isn't calculated. Correlations that make electrons heavier are left out."], "values": {"plasma_frequency_eV": 4.33, "rms_fermi_velocity_1e5_m_per_s": 5.44, "resistivity_times_mean_free_path_1e-16_ohm_m2": 14.9, "lowest_plasma_frequency_eV": 2.78, "highest_plasma_frequency_eV": 4.92, "resistivity_times_mean_free_path_along_best_axis_1e-16_ohm_m2": 11.5, "resistivity_times_mean_free_path_along_worst_axis_1e-16_ohm_m2": 37.0}, "structure": {"cell": {"a": 4.434, "c": 10.333}, "sites": [["La", "2g", 0, 0.5, 0.2446], ["Pt", "1a", 0, 0, 0], ["Pt", "1b", 0.5, 0.5, 0], ["Pt", "2g", 0, 0.5, 0.6395], ["Ga", "1c", 0.5, 0.5, 0.5], ["Ga", "2g", 0, 0.5, 0.8791], ["Sn", "1d", 0, 0, 0.5]], "relaxed_in": "r²SCAN", "starting_structure": "a calculated one from the Alexandria database"}, "ground_state": {"method": "r²SCAN", "program": "dft", "energy_above_hull_meV_per_atom": 5, "magnetic_order": "none"}, "notes_on_the_results": {"notes": ["The plasma frequency is 4.92 eV in the ab plane and 2.78 along c, with a root mean square of 4.33. On their own k-mesh, these sums have 0.49 states per eV and atom at the Fermi level.", "The resistivity times λ is 11.5 × 10⁻¹⁶ Ω m² in the ab plane and 37.0 along c, with a harmonic mean of 14.9."]}, "run_times": {"this_property": ["r²SCAN single point with band energies (10 atoms, 256 k-points, bands at 50 k-points): 28 s on 4 vCPUs (AMD EPYC).", "r²SCAN single point with band energies, 4 runs (10 atoms, 256 k-points): from 11 s (bands at 115 k-points) to 32 s (bands at 320 k-points) on 16 vCPUs (AMD EPYC), summing to 91 s.", "BoltzTraP2, band interpolation and Boltzmann transport, 3 runs (10 atoms, 8 bands): from 5 s (50 irreducible k-points) to 7 s (252 irreducible k-points) on 4 vCPUs (AMD EPYC), summing to 17 s.", "Together these used 27 vCPU-minutes."]}}